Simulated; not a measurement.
{"series": "Crystals of M2(dmap)2(Me)4 (dmap is CN(C)CC(C)[O-]; Me is [CH3-])", "what_changes": "the metal M, or the crystal's form", "about": "These values are gathered from the members' own records, and the series may have further members that aren't given here. A pair of members is compared in the methods that have both. The methods disagree on it if two put it in opposite orders, each by more than any stated margin, and it's otherwise too close to tell if one is within that margin. Signs are counted likewise. A percentage is null where the mean size is within the margin. Agreement between methods doesn't show that they're right.", "quantities": [{"quantity": "the static energy of sublimation, in kJ/mol", "methods_and_checks": ["Plane-wave PAW DFT in VASP 6.6.1, at 520 eV, without spin–orbit coupling. rev-vdW-DF2 relaxed the crystal, with its cell and in its starting symmetry unless a mode at Γ proved clearly unstable, and the free molecule. r²SCAN-D4, r²SCAN+rVV10 and, in all but the dearest crystals, PBE0-D4 are single points on those structures. The compound is taken to stay this crystal and to evaporate whole: melting, other crystal forms, the loss of a ligand and decomposition weren't calculated, so a value doesn't show that it can be sublimed. In a check against measurements, rev-vdW-DF2 met our marks for enthalpies and temperatures, but missed our mark for changes between like compounds. They're mostly halides, carbonyls, cyclopentadienyls and β-diketonates, with no amide or alkoxide. Some vibrations, single points and gases' shapes were redone after its first scores. On 69 measured crystals the enthalpy's mean error was 13% in rev-vdW-DF2, 13% in r²SCAN-D4, 19% in r²SCAN+rVV10 and 11% in PBE0-D4, with biases of +8%, +3%, +17% and +3%. Part of that is the measurements', as two of one compound differ by 13% on average, in the 39 that have several. In rev-vdW-DF2 the change between 92 like pairs was off by 14 kJ/mol (81% of its mean size), with the right sign in 40 of the 53 changes of 10 kJ/mol or more. On 29, the kelvins at which a measured pressure is reached were off by 8%, 12%, 8% and 12%, in that order of methods, and the pressures by a mean 1.0, 1.6, 1.0 and 1.7 powers of ten. For the 16 metal-organics, hypothetical packings included, log10 of the calculated pressure over the measured one averaged +1.2, +1.9, +0.1 and +2.4, and 9 M(acac)3's entropies of sublimation were 12 to 20% too high, which r²SCAN+rVV10's high enthalpies offset. Hypothetical packings were off by 24% in 25 enthalpies and 15% in 6 temperatures, in rev-vdW-DF2. The worst temperature, ZrBr4's, was off by -44%."], "members": [{"member": "Al2(dmap)2(Me)4 in P2_1/c, hypothetical, packed as its analogue in COD 4339027", "rev-vdW-DF2": 124.7, "r²SCAN-D4": 112.0, "r²SCAN+rVV10": 128.1, "PBE0-D4": 103.7}, {"member": "Ga2(dmap)2(Me)4 in P2_1/c, hypothetical, packed as its analogue in COD 4339027", "rev-vdW-DF2": 118.4, "r²SCAN-D4": 111.0, "r²SCAN+rVV10": 124.3, "PBE0-D4": 105.7}, {"member": "In2(dmap)2(Me)4 in P2_1/c, COD 4339027", "rev-vdW-DF2": 123.4, "r²SCAN-D4": 114.1, "r²SCAN+rVV10": 130.5, "PBE0-D4": 108.6}], "agreement": {"margin": 2.0, "all methods": {"on_each_member's_sign": {"agree": 3, "disagree": 0}, "on_each_pair's_order": {"agree": 1, "disagree": 0, "too_close_to_tell": 2}}, "r²SCAN-D4 against rev-vdW-DF2": {"on_each_member's_sign": {"agree": 3, "disagree": 0}, "on_each_pair's_order": {"agree": 1, "disagree": 0, "too_close_to_tell": 2}, "mean_difference": -9.8, "mean_absolute_difference_as_percent_of_the_mean_size": 8.0, "mean_absolute_difference_in_changes_between_members_as_percent_of_their_mean_size": 84.1}, "r²SCAN+rVV10 against rev-vdW-DF2": {"on_each_member's_sign": {"agree": 3, "disagree": 0}, "on_each_pair's_order": {"agree": 2, "disagree": 0, "too_close_to_tell": 1}, "mean_difference": 5.47, "mean_absolute_difference_as_percent_of_the_mean_size": 4.5, "mean_absolute_difference_in_changes_between_members_as_percent_of_their_mean_size": 58.7}, "PBE0-D4 against rev-vdW-DF2": {"on_each_member's_sign": {"agree": 3, "disagree": 0}, "on_each_pair's_order": {"agree": 1, "disagree": 0, "too_close_to_tell": 2}, "mean_difference": -16.2, "mean_absolute_difference_as_percent_of_the_mean_size": 13.2, "mean_absolute_difference_in_changes_between_members_as_percent_of_their_mean_size": 131.7}}}]}